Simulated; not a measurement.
{"series": "The ions of CuF₂₋ₙ(NH2)ₙ, in the gas", "what_changes": "the number of F ligands that NH2 replaces, n", "about": "These values are gathered from the members' own records, and the series may have further members that aren't given here. A pair of members is compared in the methods that have both. The methods disagree on it if two put it in opposite orders, each by more than any stated margin, and it's otherwise too close to tell if one is within that margin. Signs are counted likewise. A percentage is null where the mean size is within the margin. Agreement between methods doesn't show that they're right.", "quantities": [{"quantity": "the vertical ionisation energy, in eV", "methods_and_checks": ["Single points in PySCF, in a triple-zeta basis with diffuse functions (quadruple zeta for CCSD(T)), on ωB97X-D3(BJ) structures, with a shared spin–orbit shift and, unless the value is vertical, zero-point energy. A member may never have been made. The check that follows covers only the members that are marked as within it. On 24 measured vertical ionisation energies of transition metals' compounds (d⁰ and d¹⁰ halides and oxides, metallocenes and two carbonyls), ωB97M-V is off by a mean of 0.22 eV (2.3%), which passes the limit of 5% that was set beforehand, as do its trends."], "members": [{"member": "CuF2", "note": "It's within the check. In r²SCAN-D4, CuF2⁺ at the neutral's structure slid away from the electronic state that it started in.", "ωB97M-V": 13.15, "PBE0-D3(BJ)": 12.77, "r²SCAN-D4": 12.23, "B2GP-PLYP-D3(BJ)": 13.35, "CCSD(T)": 13.43}, {"member": "CuF(NH2)", "ωB97M-V": 10.07, "PBE0-D3(BJ)": 10.0, "r²SCAN-D4": 10.13, "B2GP-PLYP-D3(BJ)": 9.82, "CCSD(T)": 10.08}, {"member": "Cu(NH2)2", "note": "The double hybrid lies 0.77 eV outside the other functionals' range for this value. Either side may be wrong, as where one determinant describes a species badly. In ωB97M-V, Cu(NH2)2⁺ at the neutral's structure is a mixture of spins (⟨S²⟩ is 0.91, against 0.00 for a pure singlet), and no energy is corrected for that.", "ωB97M-V": 8.11, "PBE0-D3(BJ)": 8.08, "r²SCAN-D4": 8.05, "B2GP-PLYP-D3(BJ)": 7.29, "CCSD(T)": 8.02}], "agreement": {"margin": 0.05, "all methods": {"on_each_member's_sign": {"agree": 3, "disagree": 0}, "on_each_pair's_order": {"agree": 3, "disagree": 0}}, "PBE0-D3(BJ) against ωB97M-V": {"on_each_member's_sign": {"agree": 3, "disagree": 0}, "on_each_pair's_order": {"agree": 3, "disagree": 0}, "mean_difference": -0.16, "mean_absolute_difference_as_percent_of_the_mean_size": 1.5, "mean_absolute_difference_in_changes_between_members_as_percent_of_their_mean_size": 6.9}, "r²SCAN-D4 against ωB97M-V": {"on_each_member's_sign": {"agree": 3, "disagree": 0}, "on_each_pair's_order": {"agree": 3, "disagree": 0}, "mean_difference": -0.307, "mean_absolute_difference_as_percent_of_the_mean_size": 3.3, "mean_absolute_difference_in_changes_between_members_as_percent_of_their_mean_size": 19.4}, "B2GP-PLYP-D3(BJ) against ωB97M-V": {"on_each_member's_sign": {"agree": 3, "disagree": 0}, "on_each_pair's_order": {"agree": 3, "disagree": 0}, "mean_difference": -0.29, "mean_absolute_difference_as_percent_of_the_mean_size": 4.1, "mean_absolute_difference_in_changes_between_members_as_percent_of_their_mean_size": 20.2}, "CCSD(T) against ωB97M-V": {"on_each_member's_sign": {"agree": 3, "disagree": 0}, "on_each_pair's_order": {"agree": 3, "disagree": 0}, "mean_difference": 0.0667, "mean_absolute_difference_as_percent_of_the_mean_size": 1.2, "mean_absolute_difference_in_changes_between_members_as_percent_of_their_mean_size": 7.3}}}, {"quantity": "the adiabatic ionisation energy, in eV", "methods_and_checks": ["Single points in PySCF, in a triple-zeta basis with diffuse functions (quadruple zeta for CCSD(T)), on ωB97X-D3(BJ) structures, with a shared spin–orbit shift and, unless the value is vertical, zero-point energy. A member may never have been made. Each ion has the lowest form that any start reached. Other isomers weren't searched for, and may lie lower. The check that follows covers only the members that are marked as within it. On 23 measured adiabatic ionisation energies of transition metals' compounds (small oxides, carbonyls, Cp compounds and three monofluorides), ωB97M-V is off by a mean of 0.22 eV (2.9%), which passes the limit of 5% that was set beforehand, as do its trends."], "members": [{"member": "CuF2", "note": "The methods disagree on the spin of CuF2⁺: the singlet is lower in B2GP-PLYP-D3(BJ), by up to 0.05 eV. The relaxed CuF2⁺ is taken as the triplet in every method. In B2GP-PLYP-D3(BJ) the adiabatic ionisation energy is above the vertical one, by up to 0.27 eV in electronic energy, which a method's own lowest structures and states couldn't give. These are single points on ωB97X-D3(BJ)'s, so at least one of the two values is poor there. Its own record has more doubts.", "ωB97M-V": 13.1, "PBE0-D3(BJ)": 12.77, "r²SCAN-D4": 12.24, "B2GP-PLYP-D3(BJ)": 13.6, "CCSD(T)": 13.41}, {"member": "CuF(NH2)", "note": "The singlet of CuF(NH2)⁺ lies too close to its triplet to be sure of its spin.", "ωB97M-V": 9.86, "PBE0-D3(BJ)": 9.82, "r²SCAN-D4": 10.03, "B2GP-PLYP-D3(BJ)": 9.59, "CCSD(T)": 9.88}, {"member": "Cu(NH2)2", "note": "Cu(NH2)2⁺ has 1 new N–N contact at a bonding distance (1.44 Å). So this value isn't comparable with an intact ion's. In r²SCAN-D4 the adiabatic ionisation energy is above the vertical one, by up to 0.34 eV in electronic energy, which a method's own lowest structures and states couldn't give. These are single points on ωB97X-D3(BJ)'s, so at least one of the two values is poor there.", "ωB97M-V": 7.62, "PBE0-D3(BJ)": 7.83, "r²SCAN-D4": 8.58, "B2GP-PLYP-D3(BJ)": 7.05, "CCSD(T)": 7.69}], "agreement": {"margin": 0.05, "all methods": {"on_each_member's_sign": {"agree": 3, "disagree": 0}, "on_each_pair's_order": {"agree": 3, "disagree": 0}}, "PBE0-D3(BJ) against ωB97M-V": {"on_each_member's_sign": {"agree": 3, "disagree": 0}, "on_each_pair's_order": {"agree": 3, "disagree": 0}, "mean_difference": -0.0533, "mean_absolute_difference_as_percent_of_the_mean_size": 1.9, "mean_absolute_difference_in_changes_between_members_as_percent_of_their_mean_size": 9.9}, "r²SCAN-D4 against ωB97M-V": {"on_each_member's_sign": {"agree": 3, "disagree": 0}, "on_each_pair's_order": {"agree": 3, "disagree": 0}, "mean_difference": 0.09, "mean_absolute_difference_as_percent_of_the_mean_size": 6.5, "mean_absolute_difference_in_changes_between_members_as_percent_of_their_mean_size": 33.2}, "B2GP-PLYP-D3(BJ) against ωB97M-V": {"on_each_member's_sign": {"agree": 3, "disagree": 0}, "on_each_pair's_order": {"agree": 3, "disagree": 0}, "mean_difference": -0.113, "mean_absolute_difference_as_percent_of_the_mean_size": 4.4, "mean_absolute_difference_in_changes_between_members_as_percent_of_their_mean_size": 19.5}, "CCSD(T) against ωB97M-V": {"on_each_member's_sign": {"agree": 3, "disagree": 0}, "on_each_pair's_order": {"agree": 3, "disagree": 0}, "mean_difference": 0.133, "mean_absolute_difference_as_percent_of_the_mean_size": 1.3, "mean_absolute_difference_in_changes_between_members_as_percent_of_their_mean_size": 5.3}}}, {"quantity": "the adiabatic electron affinity, in eV", "methods_and_checks": ["Single points in PySCF, in a triple-zeta basis with diffuse functions (quadruple zeta for CCSD(T)), on ωB97X-D3(BJ) structures, with a shared spin–orbit shift and, unless the value is vertical, zero-point energy. A member may never have been made. Each ion has the lowest form that any start reached. Other isomers weren't searched for, and may lie lower. The check that follows covers only the members that are marked as within it. On 36 measured adiabatic electron affinities of transition metals' compounds (mostly oxides and carbonyls, with only two halides), ωB97M-V is off by a mean of 0.20 eV (9.8%), which passes the limit of 12% that was set beforehand, as do its trends."], "members": [{"member": "CuF2", "ωB97M-V": 3.34, "PBE0-D3(BJ)": 3.2, "r²SCAN-D4": 3.32, "B2GP-PLYP-D3(BJ)": 3.9, "CCSD(T)": 3.42}, {"member": "CuF(NH2)", "note": "The double hybrid lies 0.87 eV outside the other functionals' range for this value. Either side may be wrong, as where one determinant describes a species badly.", "ωB97M-V": 2.37, "PBE0-D3(BJ)": 2.17, "r²SCAN-D4": 2.02, "B2GP-PLYP-D3(BJ)": 3.24, "CCSD(T)": 2.53}, {"member": "Cu(NH2)2", "note": "The double hybrid lies 0.84 eV outside the other functionals' range for this value. Either side may be wrong, as where one determinant describes a species badly.", "ωB97M-V": 1.72, "PBE0-D3(BJ)": 1.47, "r²SCAN-D4": 1.29, "B2GP-PLYP-D3(BJ)": 2.56, "CCSD(T)": 1.88}], "agreement": {"margin": 0.05, "all methods": {"on_each_member's_sign": {"agree": 3, "disagree": 0}, "on_each_pair's_order": {"agree": 3, "disagree": 0}}, "PBE0-D3(BJ) against ωB97M-V": {"on_each_member's_sign": {"agree": 3, "disagree": 0}, "on_each_pair's_order": {"agree": 3, "disagree": 0}, "mean_difference": -0.197, "mean_absolute_difference_as_percent_of_the_mean_size": 7.9, "mean_absolute_difference_in_changes_between_members_as_percent_of_their_mean_size": 6.8}, "r²SCAN-D4 against ωB97M-V": {"on_each_member's_sign": {"agree": 3, "disagree": 0}, "on_each_pair's_order": {"agree": 3, "disagree": 0}, "mean_difference": -0.267, "mean_absolute_difference_as_percent_of_the_mean_size": 10.8, "mean_absolute_difference_in_changes_between_members_as_percent_of_their_mean_size": 25.3}, "B2GP-PLYP-D3(BJ) against ωB97M-V": {"on_each_member's_sign": {"agree": 3, "disagree": 0}, "on_each_pair's_order": {"agree": 3, "disagree": 0}, "mean_difference": 0.757, "mean_absolute_difference_as_percent_of_the_mean_size": 30.6, "mean_absolute_difference_in_changes_between_members_as_percent_of_their_mean_size": 19.1}, "CCSD(T) against ωB97M-V": {"on_each_member's_sign": {"agree": 3, "disagree": 0}, "on_each_pair's_order": {"agree": 3, "disagree": 0}, "mean_difference": 0.133, "mean_absolute_difference_as_percent_of_the_mean_size": 5.4, "mean_absolute_difference_in_changes_between_members_as_percent_of_their_mean_size": 4.9}}}, {"quantity": "the peak of the total cross section for ionisation by electrons, in Å²", "methods_and_checks": ["The binary-encounter-Bethe (BEB) model, on PySCF's Hartree–Fock orbitals with its threshold moved to DFT's ionisation energy, or on G₀W₀'s levels from ωB97X-D3(BJ). Both have core potentials beyond Ne. On 1 measured peak cross section of a transition metal's compound, BEB on Hartree–Fock's levels is off by 0.30 Å² (2.0%), but that is too few to judge."], "members": [{"member": "CuF2", "BEB on Hartree–Fock's levels": 4.93, "BEB on G₀W₀'s levels": 5.67}, {"member": "CuF(NH2)", "BEB on Hartree–Fock's levels": 6.21, "BEB on G₀W₀'s levels": 7.34}, {"member": "Cu(NH2)2", "BEB on Hartree–Fock's levels": 8.08, "BEB on G₀W₀'s levels": 9.66}], "agreement": {"BEB on G₀W₀'s levels against BEB on Hartree–Fock's levels": {"on_each_member's_sign": {"agree": 3, "disagree": 0}, "on_each_pair's_order": {"agree": 3, "disagree": 0}, "mean_difference": 1.15, "mean_absolute_difference_as_percent_of_the_mean_size": 18.0, "mean_absolute_difference_in_changes_between_members_as_percent_of_their_mean_size": 26.7}}}, {"quantity": "the mean static electronic polarisability, in Å³", "methods_and_checks": ["ωB97M-V without its VV10 term, in PySCF, with all electrons in x2c-TZVPPall and diffuse functions. The polarisability is the electronic part alone, from the dipole in small static fields. The check that follows covers only the members that are marked as within it. On 16 measured polarisabilities (of hydrides, halides, three metallocenes and OsO4), ωB97M-V is off by a mean of 0.31 Å³ (3.6%), which passes the limit of 6% that was set beforehand, as do its trends."], "members": [{"member": "CuF2", "ωB97M-V": 3.23}, {"member": "CuF(NH2)", "ωB97M-V": 6.34}, {"member": "Cu(NH2)2", "ωB97M-V": 10.6}]}]}